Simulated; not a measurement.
{"formula": "Sr2P2TeO9", "space_group": "P-1", "property": "Seebeck coefficient against doping and temperature", "of": {"carriers": "holes"}, "method": {"name": "Boltzmann equation at a constant relaxation time, on HSE06's bands with spin–orbit coupling, as our own script fitted them to its levels and r²SCAN's", "program": "The DFT code and BoltzTraP2 26.3.1", "known_error": "In our only tests with gaps over 1 eV in r²SCAN, on three oxides and TiCoSb, whose gaps reach 2.2 eV, it fell short of all 14 measured coefficients, typically by a third."}, "notes": ["BoltzTraP2 interpolated the bands from 219 k-points that symmetry leaves distinct, and misses further points near the edges by about 1 meV.", "Each mass is that of one parabolic band with as many holes and the same conductivity or Seebeck coefficient.", "The values without an axis are for grains of all orientations side by side. In so low a symmetry the axes are the conductivity's principal ones, which are found anew at each doping and temperature.", "While one sign of carrier conducts, the coefficient depends on how the relaxation time changes with energy, and not on its length. The second set of values has scattering in proportion to the density of states, which in doped crystals missed measurements by more, nearly always falling short, and sometimes had the wrong sign.", "The highest power factor is sought among the dopings of 10¹⁷ to 10²¹ per cm³ that give the coefficient the carriers' own sign, and leave the Fermi level within 0.5 eV of the gap.", "Doping only moves the Fermi level in the static crystal's bands, which is crude at 10²¹ per cm³. Phonon drag and polarons are left out, and whether the crystal can be so doped or so heated isn't calculated.", "The remaining notes are on the crystal's structure and ground state.", "The gap in r²SCAN is typically 20 to 30% too narrow, by our tests."], "values": {"net_doping_per_cm3": [1e+18, 1e+19, 1e+20, 1e+21], "seebeck_coefficient_microvolt_per_K": {"300 K": [680, 481, 284, 92], "600 K": [738, 539, 341, 144], "900 K": [776, 578, 380, 183]}, "seebeck_coefficient_with_scattering_by_density_of_states_microvolt_per_K": {"300 K": [632, 434, 238, 55], "600 K": [703, 504, 306, 113], "900 K": [746, 547, 349, 154]}, "seebeck_coefficient_by_axis_microvolt_per_K": {"best conducting": {"300 K": [679, 481, 284, 97], "600 K": [740, 541, 343, 145], "900 K": [775, 577, 378, 181]}, "second": {"300 K": [679, 480, 283, 89], "600 K": [739, 540, 342, 146], "900 K": [779, 580, 382, 186]}, "third": {"300 K": [684, 485, 286, 79], "600 K": [730, 531, 332, 135], "900 K": [775, 577, 379, 186]}}, "conductivity_over_relaxation_time_1e18_per_ohm_m_s": {"300 K": [0.0069, 0.069, 0.68, 5.6], "600 K": [0.0046, 0.045, 0.45, 3.7], "900 K": [0.0032, 0.032, 0.31, 2.7]}, "conductivity_over_relaxation_time_by_axis_1e18_per_ohm_m_s": {"best conducting": {"300 K": [0.012, 0.12, 1.2, 9.9], "600 K": [0.008, 0.08, 0.78, 6.6], "900 K": [0.0056, 0.056, 0.55, 4.8]}, "second": {"300 K": [0.0056, 0.056, 0.55, 4.6], "600 K": [0.0037, 0.037, 0.36, 3.0], "900 K": [0.0026, 0.026, 0.26, 2.2]}, "third": {"300 K": [0.0031, 0.031, 0.31, 2.4], "600 K": [0.002, 0.02, 0.19, 1.5], "900 K": [0.0014, 0.014, 0.13, 1.1]}}, "fermi_level_below_the_valence_band_top_eV": {"300 K": [-0.15, -0.09, -0.02, 0.06], "600 K": [-0.35, -0.23, -0.11, 0.03], "900 K": [-0.57, -0.4, -0.22, -0.02]}, "conductivity_mass_in_electron_masses": {"300 K": [4.1, 4.1, 4.2, 5.0], "600 K": [6.2, 6.2, 6.3, 7.6], "900 K": [8.9, 8.9, 9.0, 10]}, "seebeck_mass_in_electron_masses": {"300 K": [4.2, 4.2, 4.2, 3.3], "600 K": [3.3, 3.3, 3.3, 2.9], "900 K": [3.0, 3.0, 3.0, 2.8]}, "highest_power_factor_over_relaxation_time_1e10_W_per_m_K2_s": {"300 K": 7.2, "600 K": 8.5, "900 K": 9.2}, "doping_at_that_power_factor_per_cm3": {"300 K": 4e+20, "600 K": 6e+20, "900 K": 9e+20}, "seebeck_coefficient_at_that_power_factor_microvolt_per_K": {"300 K": 177, "600 K": 193, "900 K": 193}, "gap_of_these_bands_eV": 5.06}, "structure": {"cell": {"a": 6.703, "b": 7.269, "c": 8.617, "alpha": 77.71, "beta": 78.83, "gamma": 72.8}, "sites": [["Sr", "2i", 0.1, 0.3766, 0.2433], ["Sr", "2i", 0.3723, 0.8016, 0.4228], ["P", "2i", 0.1327, 0.1309, 0.6383], ["P", "2i", 0.3757, 0.518, 0.8161], ["Te", "2i", 0.344, 0.8959, 0.9576], ["O", "2i", 0.0554, 0.6906, 0.356], ["O", "2i", 0.0667, 0.9406, 0.6711], ["O", "2i", 0.1871, 0.54, 0.9447], ["O", "2i", 0.2816, 0.149, 0.4785], ["O", "2i", 0.2793, 0.1216, 0.7678], ["O", "2i", 0.3243, 0.5267, 0.6496], ["O", "2i", 0.3692, 0.0807, 0.1028], ["O", "2i", 0.4502, 0.6754, 0.15], ["O", "2i", 0.4842, 0.686, 0.8078]], "relaxed_in": "r²SCAN", "starting_structure": "a guess, made by putting other elements into another crystal's structure, and relaxing or resizing it with learned potentials"}, "ground_state": {"method": "r²SCAN", "program": "dft", "energy_above_hull_meV_per_atom": 0, "magnetic_order": "none"}, "notes_on_the_results": {"notes": ["The bands are r²SCAN's, corrected by a fit to HSE06's own levels at 49 k-points. Near the edges the fit misses a point that is left out of it by about 12 meV, on average.", "The bands have a gap of 5.06 eV, against a gap of 4.07 eV in r²SCAN with spin–orbit coupling.", "Within 0.3 eV of their top, the valence bands have maxima at the zone-boundary point k = (0.5, 0.5, 0.5) (one valley), at the zone-boundary point k = (0.5, 0.5, 0) (one valley, 0.15 eV lower) and at the zone-boundary point k = (0, 0.5, 0.5) (one valley, 0.20 eV lower). Here k is in the reciprocal axes of the conventional cell. Near the valence band's top the fit misses one of HSE06's own levels by 51 meV, so a valley there may be only the fit's, and the holes' masses and coefficients may be well off. Valleys with a barrier of under 15 meV between them count as one."]}, "run_times": {"this_property": ["r²SCAN+SOC single point with band energies, 6 runs (28 atoms, 32 k-points): from 30 s (bands at 7 k-points) to 75 s (bands at 62 k-points) on 16 vCPUs, summing to 4.7 min.", "Gaussian-process model of a hybrid's correction to the bands, 4 runs: 1 to 2 s each on 4 vCPUs (AMD EPYC), summing to 6 s.", "HSE06+SOC single point with band energies, 6 runs (28 atoms, 12 k-points, light settings): from 66 s (bands at 9 k-points) to 1.9 min (bands at 6 k-points) on 32 vCPUs, summing to 8.6 min.", "BoltzTraP2, band interpolation and Boltzmann transport (28 atoms, 13 bands, 219 irreducible k-points): 3 s on 4 vCPUs (AMD EPYC).", "BoltzTraP2, band interpolation and search for valleys (28 atoms, 13 bands, 219 irreducible k-points): 2 s on 4 vCPUs (AMD EPYC).", "Together these used 5.8 vCPU-hours."]}}